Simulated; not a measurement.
{"formula": "NaYSn2Cl8", "space_group": "P2/m", "property": "Bader charges", "method": {"name": "r²SCAN+rVV10, with Bader's analysis of the density", "program": "our DFT code", "known_error": "In our tests on over 100 crystals, our DFT code's and VASP's mean charges of an element differed by 0.01 e in the median, and by about 0.3 e at most, in perchlorates, where our DFT code's match a calculation with all the electrons."}, "notes": ["Sites are numbered by element in the order of the structure's list, and are given only where an element's atoms differ by 0.05 e or more.", "A Bader charge is not an oxidation state: in a salt it's usually smaller, and in an alloy it also counts how the atoms share the space.", "Our own script averages the atoms' charges, and gives any maximum of the density on a bond between two like atoms of a non-metal or metalloid to those atoms.", "The values leave out spin–orbit coupling.", "The remaining notes are on the crystal's structure and ground state.", "The gap of a halide in r²SCAN+rVV10 is typically 25 to 35% too narrow, by our tests."], "structure": {"cell": {"a": 6.317, "b": 8.195, "c": 6.629, "beta": 91.07}, "sites": [["Na", "1a", 0, 0, 0], ["Y", "1b", 0, 0.5, 0], ["Sn", "2l", 0.5, 0.2451, 0.5], ["Cl", "2m", 0.2627, 0, 0.6515], ["Cl", "2n", 0.2212, 0.5, 0.6692], ["Cl", "4o", 0.2402, 0.2599, 0.1446]], "relaxed_in": "r²SCAN+rVV10", "starting_structure": "a calculated one from the Alexandria database"}, "values": {"mean_charges_e": {"Na": 0.89, "Y": 2.19, "Sn": 1.37, "Cl": -0.73}, "charges_of_unlike_sites_e": {"Cl1": -0.68, "Cl2": -0.73, "Cl3": -0.75}, "mean_basin_volumes_Å3": {"Na": 9.4, "Y": 14.0, "Sn": 22.4, "Cl": 33.9}}, "ground_state": {"method": "r²SCAN+rVV10", "program": "our DFT code", "energy_above_hull_meV_per_atom": 47, "magnetic_order": "none"}, "run_times": {"this_property": ["Our DFT code, r²SCAN+rVV10 single point with Bader charges (12 atoms, 108 k-points): 11 s on 16 vCPUs (Intel Xeon)."]}}